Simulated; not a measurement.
{"formula": "Sn2MoO6", "space_group": "P321", "property": "orbital make-up of the electronic states", "method": {"name": "r²SCAN+U (U = 2.7 eV on Mo), with Löwdin's projections of the states", "program": "our DFT code", "known_error": "In our tests on eleven compounds of Cr to Ni, VASP's U, which acts on other orbitals than our DFT code's, gave the d states 1 to 9 points more of the valence edge, in one made the lowest empty state another band's, and moved the d states' centre up by up to 0.4 eV and the anion's p down by up to 0.6 in the five where those were compared, while another choice of orbitals often changes a share by 10 to 60% of itself."}, "notes": ["Our DFT code projects the states on free atoms' orbitals, made orthogonal by Löwdin's method, and our own script averages over energy, so counts and shares are approximate.", "A shell's centre is the mean energy of the middle 80% of its filled states, over all its element's atoms, and its marks are the means around their 10% and 90% points. Its count includes its share of the bonds, so a formally empty shell has one too.", "What a shell has below the lowest energy that is counted, as in the 2s bands of N, O and F, is left out, so its count can be short.", "Energies are from the valence-band top, and states are counted down to −12 eV, or −17 for Sn 5s. A shell may have gaps between its marks, so its centre is a mean and needn't be a level. Weight in a distant band can pull a mark far out, and the centre too.", "The U lowers the filled states of the shell that it acts on and raises the empty ones, so these figures depend on its size.", "The shares of the highest filled and the lowest empty state are means over any states that are degenerate with them. Those within 0.3 eV can differ, since a flatter band nearby can outweigh that state.", "The rest of the states lies in shells that aren't named, such as most elements' outer s, or in no orbital, as between the atoms. Most metals' empty p shells aren't projected on, so their neighbours' counts and shares take in part of that weight.", "These states are calculated without spin–orbit coupling, which would split Sn 5p.", "The remaining notes are on the crystal's structure and ground state.", "The gap in r²SCAN+U may be too narrow, but a U on Mo or W can also open a gap in a crystal that is really a metal.", "r²SCAN+U can choose the wrong magnetic order, or give one to a crystal that really has none."], "caution": "The crystal's structure or ground state is in some doubt; see the notes after the results.", "values": {"filled_shells": {"Sn 5s": {"electrons_per_atom": 0.6, "centre_eV": -7.68, "lower_mark_eV": -8.9, "upper_mark_eV": -4.0}, "Sn 5p": {"electrons_per_atom": 0.9, "centre_eV": -5.29, "lower_mark_eV": -7.0, "upper_mark_eV": -3.2}, "Mo 4d": {"electrons_per_atom": 3.7, "centre_eV": -3.6, "lower_mark_eV": -6.8, "upper_mark_eV": -0.1}, "O 2p": {"electrons_per_atom": 5.0, "centre_eV": -3.72, "lower_mark_eV": -6.7, "upper_mark_eV": -1.8}}, "shares_within_0.3_eV_of_the_valence_band_top_percent": {"Mo 4d": 50, "O 2p": 43, "Sn 5p": 2, "Sn 5s": 2, "the rest": 2}, "shares_within_0.3_eV_of_the_conduction_band_bottom_percent": {"Mo 4d": 67, "O 2p": 18, "Sn 5s": 7, "Sn 5p": 1, "the rest": 6}, "shares_of_the_highest_filled_state_percent": {"Mo 4d": 49, "O 2p": 45, "Sn 5p": 2, "Sn 5s": 1, "the rest": 2}, "shares_of_the_lowest_empty_state_percent": {"Sn 5s": 42, "O 2p": 12, "Mo 4d": 9, "the rest": 37}}, "structure": {"cell": {"a": 8.951, "c": 4.589}, "sites": [["Sn", "3e", 0.3575, 0, 0], ["Sn", "3f", 0.6921, 0, 0.5], ["Mo", "1a", 0, 0, 0], ["Mo", "2d", "1/3", "2/3", 0.496], ["O", "6g", 0.0998, 0.2216, 0.2317], ["O", "6g", 0.1127, 0.5729, 0.2588], ["O", "6g", 0.2173, 0.4452, 0.7332]], "relaxed_in": "r²SCAN+U (U = 2.7 eV on Mo)", "starting_structure": "a calculated one from the Alexandria database"}, "ground_state": {"method": "r²SCAN+U", "program": "our DFT code", "energy_above_hull_meV_per_atom": 88, "magnetic_order": "antiferromagnetic"}, "notes_on_the_results": {"notes": ["The remaining notes are on the crystal's structure and ground state.", "Another structure of this formula, one from Alexandria in space group P4_2/mnm, lies 71 meV per atom below the crystal.", "The electrons with a U may settle in several states, and this is the lowest that a search found in this cell."]}, "run_times": {"this_property": ["Our DFT code, r²SCAN+U single point with density of states (54 atoms, 48 k-points, 294-point k-mesh for the density of states, spin-polarised): 4.0 min on 16 vCPUs (AMD EPYC)."]}}